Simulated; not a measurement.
{"step": "HCN* → CH* + N*", "face": "NiAl(110)", "about": "Part of a network of reactions for the thermal atomic layer deposition of NiAl on itself. The slab was cut from the crystal at rev-vdW-DF2's lattice (a = 2.881 Å), and is 6.2 Å thick, with its lowest 50% of atoms held and Al and Ni outermost. In rev-vdW-DF2 it had the lowest surface energy of 8 endings of 5 low-index faces that aren't polar, each in its smallest cell, at chemical potentials midway between those of the film's equilibria with its two neighbouring solids. In rev-vdW-DF2's tests of this slab with Cl, CO and an adatom, a finer k-mesh than the energies' moved an energy of adsorption by up to 0.02 eV (1.2%), a wider cell (where the site was the same) by 0.01 eV (1.1%), and more held layers by 0.04 eV (2.9%), where the percentages are of those energies' mean size.", "method": "Plane-wave PAW DFT in our DFT code. rev-vdW-DF2 made the structures and vibrations, from starts that learned potentials proposed, and r²SCAN+rVV10, optB88-vdW and RPBE are single points on those structures. optB88-vdW is close kin to rev-vdW-DF2, so their agreement shows little, and RPBE has no dispersion, so it binds large fragments too weakly. A star marks what is adsorbed. Each fragment is alone in its cell on a clean face, where a film that grows is crowded and rough. Energies are electronic, with no zero-point energy unless they say so. The slab is Al32Ni32, with its lowest 32 atoms held, in a cell of 0.94 nm² by 22.5 Å, with a dipole correction. Its k-mesh is 2×2 shifted for structures and 3×3 for energies, which are extrapolated from a Gaussian smearing of 0.2 eV. Each energy had a search for lower electronic states. rev-vdW-DF2's also tested for a magnet, and the other methods have spin only where it found one. Wavenumbers are with the slab held still, so by the reduced mass the stretch of a bond to one of its atoms is too low, by up to about half where that atom is much the lighter. Reactants and products are each at their lowest found, and apart, from runs that aren't among those timed here. Free molecules and solids were relaxed in rev-vdW-DF2 too, in cells and meshes of their own, and each method has one cutoff for them and the slab. Atoms count as bonded within 1.22 times the sum of their covalent radii plus 0.1 Å, and hollows of different stacking aren't told apart.", "search": "The learned potential PET-MAD began 18 scans and 40 guesses with the bonds half made, and refined the lowest, which it also tried at 24 other places. Another learned potential climbed from 32 copies of the lowest tops. DFT tried 2 of the lowest paths, and a lower one may exist. Moves between sites and conformers are taken to be faster than the step. One calculator jumped between all these structures, which is the likely cause of any warning on its trajectory's energy.", "known_errors": ["Against 15 barriers of small molecules on Ru, Rh, Ir and NiAl, derived from measurements (three are those of functionals that match molecular beams, one of them RPBE), the mean absolute error was 0.41 eV (46% of the mean size) in rev-vdW-DF2, 0.50 (55%) in r²SCAN+rVV10, 0.35 (39%) in optB88-vdW and 0.16 (18%) in RPBE. On average rev-vdW-DF2 put the 7 from the gas 0.56 eV (77%) too low, the 5 splittings on the surface 0.29 eV (31%) too low and the 3 recombinations 0.28 eV (22%) too high. In rev-vdW-DF2, 29 differences between them of over 0.2 eV (0.87 on average) were 58% off, and 86% had the right sign. So rev-vdW-DF2 missed our pass mark (0.2 eV and 25%, with differences under 50% off and 85% right in sign). RPBE met it. Trends between faces are barely tested. No measured case had a halogen, a precursor or a large ligand, or was on Mo or a silicide.", "A random 162 steps were searched again on PET-MAD alone, about three times as hard and from another seed. In rev-vdW-DF2 its top was over 0.1 eV lower (about 14% of a typical barrier) in 24, and that much higher in 11. Only 10 of the lower ones were converged saddles that lead to the products, and those were at most 0.5 eV lower.", "As a test of the program alone, VASP made r²SCAN+rVV10 single points on the same structures for 1099 steps of smaller fragments without spin. Its barriers differed from our DFT code's by a mean 0.004 eV (0.6% of their mean size), and by at most 0.03."], "outcome": "The top is a saddle that was converged on DFT's forces, with a negative curvature along its mode. DFT relaxations from its two sides gave the structures before and after it. Those could stop at 0.05 eV/Å, so either may be a shelf and no true minimum.", "top_above_the_reactants_eV": {"rev-vdW-DF2": 1.3, "r²SCAN+rVV10": 1.45, "optB88-vdW": 1.26, "RPBE": 1.31, "range": "0.19 eV, 14% of their mean size (0.19 eV without RPBE)"}, "top_above_the_free_molecule_eV": {"rev-vdW-DF2": 0.08, "r²SCAN+rVV10": -0.08, "optB88-vdW": 0.1, "RPBE": 0.9, "range": "0.98 eV, 338% of their mean size (0.18 eV without RPBE)", "signs": "differ"}, "reaction_energy_eV": {"rev-vdW-DF2": -0.12, "r²SCAN+rVV10": -0.14, "optB88-vdW": -0.18, "RPBE": -0.03, "range": "0.15 eV, 128% of their mean size (0.06 eV without RPBE)", "signs": "too near zero to tell"}, "rates": {"about": "By transition-state theory, at kT/h over the highest in free energy of the top and the two sides, with no tunnelling, diffusion or count of equivalent paths. Where two fragments meet, a constant is per site, and is to be multiplied by both coverages. The adsorbate's atoms vibrate harmonically on a rigid slab, with imaginary modes and those under 50 cm⁻¹ raised to that, which understates the entropy of what is loosely bound.", "°C": [200, 300, 400], "forward": {"rev-vdW-DF2_zero_point_change_to_the_top_eV": -0.05, "rev-vdW-DF2_prefactor_over_the_top_at_300_°C_per_s": "4.6e+12", "log10_rate_constant_per_s": {"rev-vdW-DF2": [-0.7, 1.7, 3.3], "r²SCAN+rVV10": [-2.2, 0.4, 2.3], "optB88-vdW": [-0.2, 2.0, 3.6], "RPBE": [-0.8, 1.6, 3.3], "range": [2.0, 1.6, 1.3], "range_without_RPBE": [2.0, 1.6, 1.3]}}, "backward": {"rev-vdW-DF2_zero_point_change_to_the_top_eV": -0.01, "rev-vdW-DF2_prefactor_over_the_top_at_300_°C_per_s": "7.0e+12", "log10_rate_constant_per_s": {"rev-vdW-DF2": [-2.3, 0.4, 2.3], "r²SCAN+rVV10": [-4.0, -1.0, 1.0], "optB88-vdW": [-2.4, 0.3, 2.2], "RPBE": [-1.4, 1.1, 2.9], "range": [2.6, 2.1, 1.9], "range_without_RPBE": [1.7, 1.4, 1.3]}}, "from_the_gas": {"about": "Of an ideal gas that is trapped at every collision, and then either leaves or takes this step, on 15 sites a nm².", "collisions_per_site_and_s_at_10_Pa": [16000.0, 14000.0, 13000.0], "log10_chance_per_collision": {"rev-vdW-DF2": [-4.9, -4.8, -4.6], "r²SCAN+rVV10": [-3.3, -3.4, -3.5], "optB88-vdW": [-5.2, -4.9, -4.8], "RPBE": [-13.7, -12.0, -10.7], "range": [10.4, 8.6, 7.2], "range_without_RPBE": [1.9, 1.5, 1.3]}}}, "in_rev-vdW-DF2": {"apart": {"HCN*": "C to 1 Al and 2 Ni; N to 1 Al and 2 Ni", "CH*": "C to 2 Al and 2 Ni", "N*": "N to 3 Al and 2 Ni"}, "along_the_path": {"before": {"eV_against_the_top_on_the_structures_mesh": -0.9, "parting_C1–N3_Å": 1.36, "bonded": "C to 1 Al and 2 Ni; N to 2 Al and 1 Ni"}, "top": {"eV_against_the_top_on_the_structures_mesh": 0.0, "parting_C1–N3_Å": 1.97, "bonded": "C to 2 Al and 2 Ni; N to 2 Al and 1 Ni"}, "after": {"eV_against_the_top_on_the_structures_mesh": -0.84, "parting_C1–N3_Å": 2.83, "bonded": "C to 2 Al and 2 Ni; N to 2 Al and 3 Ni"}}, "at_the_top": {"bonds_to_the_slab_Å": {"C1–Ni(s)": [1.91, 1.95], "C1–Al(s)": [2.18, 2.33], "N3–Al(s)": [1.86, 1.9], "N3–Ni(s)": [1.9]}, "own_bonds_Å": {"C1–H2": 1.1}, "bader_charge_e": -2.39, "bader_charges_e": {"C1": -0.87, "H2": 0.08, "N3": -1.6}, "work_function_eV": {"clean": 4.89, "with_it": 4.86}, "d_band_centre_of_the_bonded_atoms_when_clean_eV": -1.53, "largest_move_of_a_slab_atom_Å": 0.33, "wavenumbers_cm-1": "375i 324 416 447 480 521 752 913 3014", "structure_Å": "C1 0.00 0.00 0.99; H2 0.05 -0.02 2.08; N3 -1.95 -0.29 1.02; Al(s) 1.62 -1.11 0.03; Al(s) -1.71 1.33 0.12; Ni(s) -0.85 -1.41 -0.05; Ni(s) 0.80 1.39 -0.06; Al(s) -3.40 -1.12 0.11"}}, "notes": ["No barrier was sought between the gas and its adsorbed state."], "run_times": ["a search for a fragment's poses with the learned potential PET-MAD (67 atoms): 108 s on 16 vCPUs (AMD EPYC).", "a search for a step's saddles with the learned potential PET-MAD (67 atoms): 446 s on 16 vCPUs (AMD EPYC).", "rev-vdW-DF2 search for a saddle and its ends in our DFT code, with the learned potential PET-MAD choosing the steps (67 atoms): 268 s on 16 vCPUs (AMD EPYC).", "rev-vdW-DF2 relaxation of a slab in our DFT code (64 atoms): 23 s on 16 vCPUs (AMD EPYC).", "rev-vdW-DF2 single point on a slab in our DFT code, with a search for lower electronic states, 3 runs (64 to 67 atoms): 11 to 183 s each on 16 vCPUs (AMD EPYC).", "r²SCAN+rVV10 single point on a slab in our DFT code, with a search for lower electronic states, 2 runs (64 to 67 atoms): 71 to 114 s each on 16 vCPUs (AMD EPYC).", "optB88-vdW single point on a slab in our DFT code, with a search for lower electronic states, 2 runs (64 to 67 atoms): 18 to 31 s each on 16 vCPUs (AMD EPYC).", "RPBE single point on a slab in our DFT code, with a search for lower electronic states, 2 runs (64 to 67 atoms): 17 to 33 s each on 16 vCPUs (AMD EPYC).", "searches for saddles and their ends with a learned potential, and not DFT (67 atoms): 17 s on one shared H100.", "rev-vdW-DF2 force constants of an adsorbate by finite differences in our DFT code (67 atoms): 150 s on 16 vCPUs (AMD EPYC)."]}